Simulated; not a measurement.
{"formula": "CaH2", "space_group": "Pnma", "property": "point defect", "of": {"defect": "Sr on Ca's site"}, "method": {"name": "r²SCAN supercell at one k-point, searched from several starting structures in PBEsol, corrected for its size, and set against HSE06's band edges", "program": "VASP 6.6.1, with our DFT code for the band edges and the permittivity, and pydefect 0.10.1 for the correction"}, "notes": ["Charges from +2 to −2 were calculated, in a supercell of 72 atoms whose images lie 9.6 Å apart. There, at one mean-value k-point, away from Γ, VASP relaxed 17 defect structures with PBEsol, and then, with r²SCAN, the best at each charge that the defect held. A relaxation stops, often at its first step in the second functional, once it is predicted to gain under 4 meV more in the first or 8 meV in the second, and that gain is counted. One that runs out of steps may have up to 50 meV left. The size correction (after Kumagai and Oba) uses a static permittivity of 10.5 to 11.1 by axis.", "An electron that might trap itself beside it wasn't sought. This Sr has no valence electron left to give once the defect's charge is 0, so at +2 the further holes are on the host's atoms. Only the nearest neighbours are listed, so longer bonds may be left out. HSE06 often makes so wide a gap too narrow, by a few tenths of an eV or, in the widest, by over 2 eV, so levels may lie further from one edge or both than is given, and one just inside the true gap may be missed. The edges' error also passes into the formation energies of charged states, and of those with a shallow or localised carrier.", "The remaining notes are on the crystal's structure and ground state.", "The gap in r²SCAN is typically 20 to 30% too narrow, by our tests."], "caution": "Some of these results are doubtful; see the notes after them.", "values": {"host_band_gap_eV": 4.05, "stable_charges": [2, 0], "transition_levels": [{"charges": "+2/0", "above_valence_band_eV": 0.92, "below_conduction_band_eV": 3.14}], "formation_energy_with_fermi_level_at_valence_band_top_eV": {"+2": -1.67, "0": 0.16}, "formation_energy_with_fermi_level_in_mid_gap_eV": 0.16, "growth_for_these_energies": {"favours_the_defect": "most", "chemical_potentials_from_elements_at_0_K_eV": {"Sr": 0.0, "Ca": -0.03}, "in_equilibrium_with": ["solid SrH₂ from the Materials Project"]}}, "structure": {"cell": {"a": 5.888, "b": 3.555, "c": 6.759}, "sites": [["Ca", "4c", 0.2392, 0.25, 0.1111], ["H", "4c", 0.3557, 0.25, 0.4278], ["H", "4c", 0.4737, 0.25, 0.8238]], "relaxed_in": "r²SCAN", "starting_structure": "a measured one from the Crystallography Open Database"}, "ground_state": {"method": "r²SCAN", "program": "our DFT code", "energy_above_hull_meV_per_atom": 0, "magnetic_order": "none"}, "notes_on_the_results": {"notes": ["Aligned by the mean electrostatic potential, HSE06's valence-band top lies 0.34 eV below r²SCAN's, and its conduction-band bottom 0.21 eV above r²SCAN's, whose gap is 3.50 eV with the supercell's settings. Unless it is said below, a deep level stays put while those edges move, so its depth changes by that edge's shift.", "The level (+2/0) takes more than one electron at once (negative U), and there the charge +1 lies 0.56 eV higher with its hole self-trapped (and its self-interaction taken out).", "At a charge of 0, it has 9 H at 2.34 to 2.64 Å, where Ca had 9 H at 2.24 to 2.61 Å. At a charge of +2, it has 9 H at 2.32 to 2.81 Å, where Ca had 9 H at 2.24 to 2.61 Å (of which 1 H is now 3.20 Å away), and one H atom has moved 2.9 Å off its site, and two H have formed a bond of 0.86 Å.", "At a charge of +1 the hole is trapped on the sites of two H that were 2.59 Å apart and have closed to 1.06 Å, and its level is taken to move with the valence-band top. The orbital beside those two H is unlike the valence band's, so a better functional would move the two differently, and the energy is less certain than usual. Zero-point motion, which is large for H, is left out.", "These further numbers aren't settled. The distortion that traps the hole costs 2.42 eV, so that its light would peak at 1.28 eV.", "With the Fermi level at the valence-band top, the formation energy is −0.20 eV at a charge of +1. By these runs that charge is never stable.", "H₂ is taken as no richer than at 1000 K and 1 bar, and all else is at 0 K. With the Fermi level less than 0.83 eV above the valence-band top its energy is below zero, so it would form until it had pushed the Fermi level back.", "The remaining notes are on the crystal's structure and ground state.", "Only estimates put some other structures of this formula higher, so one may still be lower. They rest partly on a stored DFT result in VASP's r²SCAN, shifted by a fit to the scale of our DFT code's r²SCAN, and partly on a structure that a learned potential relaxed, and DFT didn't."], "on_the_method": {"known_error": "This sort of defect wasn't checked systematically, but donors' levels deeper than 0.1 eV were 0.4 eV from measured ones on average, and anion vacancies' 0.6 eV; formation energies were 0.5 eV off for Schottky and Frenkel pairs, nearly all in halides, and a like calculation of neutral oxygen vacancies was 0.8 eV off."}}, "run_times": {"this_property": ["Our DFT code, r²SCAN single point (12 atoms, 60 k-points): 5 s on 4 vCPUs (AMD EPYC).", "Our DFT code, HSE06 single point with band energies (12 atoms, 54 k-points, bands at 5 k-points): 27 s on 16 vCPUs (AMD EPYC).", "Our DFT code, r²SCAN single point with band energies (12 atoms, 160 k-points, bands at 4 k-points): 8 s on 4 vCPUs (AMD EPYC).", "Our DFT code, r²SCAN DFPT Γ-point phonons, permittivity and Born charges with their ground state (12 atoms, 60 k-points, further k-points of its own for the field's response): 12 s on 16 vCPUs (AMD EPYC).", "pydefect, finite-size charge corrections, 37 runs: 2 to 7 s each on 4 vCPUs (AMD EPYC), summing to 1.9 min.", "Its runs, timed or not, include those on the perfect crystal, and any on an element, but not those behind its hull of competing phases."]}}